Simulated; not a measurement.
{"formula": "TlBaUS4", "space_group": "I4mm", "property": "relaxed structure and formation energy", "method": {"name": "r²SCAN+rVV10", "program": "dft", "known_error": "On compounds of Pa to Cm in our tests, with or without rVV10, it missed over 50 measured formation enthalpies by 0.07 to 0.08 eV per atom and 147 volumes by 2.2% on average. Its competing phases and elements may have used any of our builds. Put on one zero, their energies agreed within 0.13 meV per atom in nine of ten, but about one magnetic run in fifty ended in another state."}, "notes": ["A learned potential took the relaxation's first steps, and DFT finished it. No distortion of lower symmetry was looked for, except any that an order of spins or orbitals brings, so the crystal may be unstable against one.", "The values with spin–orbit coupling rest on a further run, with no atom moved and the spins started along c. All the others leave it out. With Pa to Cm we haven't tested the coupling's effect on the formation energy against measurement, and it can differ much between functionals and between programs.", "The hull is built from a list of measured and predicted phases of these elements, in the same method. Most of those were relaxed by a learned potential and then loosely by DFT, which in a few left the potential's cell as it was.", "In our tests the cohesive energies of Th to Cm missed by up to 1 eV per atom.", "Without spin–orbit coupling, which lowers free atoms of Tl, Pb, Bi and Po, the cohesive energy is too high.", "A label such as S1 counts that element's sites, in the structure's order.", "Our list of phases has no other structure of this formula, so none was compared.", "A partly filled 5f shell has several states in r²SCAN, and a calculation can end in one that is up to 0.1 eV per atom above the lowest, with another gap and another ranking of the magnetic orders.", "The moments on uranium are the spins alone, without the orbital moment, which opposes the spin and is usually as large or larger. The real moments on uranium, and their order, may be quite different, or they may vanish.", "Uranium has no stable isotope, so this crystal is radioactive.", "Its gap is called direct or indirect in the zone of the magnetic cell, which is twice as large as the crystal's primitive cell and folds its bands. r²SCAN puts the filled 5f levels of uranium too high and the empty ones too low, so the real gap may be much wider than r²SCAN's.", "Its two gaps alone don't show whether spin–orbit coupling has inverted the bands.", "With spin–orbit coupling a gap in r²SCAN+rVV10 is usually too narrow, unless the bands are inverted, so it needn't be nearer the real one than the gap without.", "r²SCAN+rVV10 can choose the wrong magnetic order, or give one to a crystal that really has none."], "structure": {"cell": {"a": 5.168, "c": 15.681}, "sites": [["Tl", "2a", 0, 0, 0], ["Ba", "2a", 0, 0, 0.2876], ["U", "2a", 0, 0, 0.6439], ["S", "2a", 0, 0, 0.4834], ["S", "2a", 0, 0, 0.8086], ["S", "4b", 0, 0.5, 0.1533]], "relaxed_in": "r²SCAN+rVV10", "before_relaxation": {"source": "a calculated one from the Alexandria database", "space_group": "I4mm", "cell": {"a": 5.212, "c": 15.814}, "sites": [["Tl", "2a", 0, 0, 0], ["Ba", "2a", 0, 0, 0.2869], ["U", "2a", 0, 0, 0.6444], ["S", "2a", 0, 0, 0.4849], ["S", "2a", 0, 0, 0.8074], ["S", "4b", 0, 0.5, 0.1538]]}}, "values": {"formation_energy_eV_per_atom": -1.583, "energy_above_hull_meV_per_atom": 59, "cohesive_energy_eV_per_atom": 4.85, "band_gap_eV": 1.14, "gap_is_direct": true, "least_direct_gap_eV": 1.14, "density_g_per_cm3": 5.61, "volume_Å3_per_atom": 29.91, "magnetic_order": "antiferromagnetic", "kind_of_order_is_decided_in_this_method": true, "net_moment_μB_per_formula_unit": 0.0, "formation_energy_with_spin_orbit_eV_per_atom": -1.572, "band_gap_with_spin_orbit_eV": 0.77, "dimensions_of_bonding": 3, "is_polar": true, "nearest_neighbours_Å": {"U–S": 2.52, "Tl–S": 3.0, "Ba–S": 3.07}, "neighbours": {"Tl": "5 S (1 at 3.00 and 4 at 3.53 Å) [4 more S at 3.66 Å]", "Ba": "9 S (1 at 3.07, 4 at 3.33 and 4 at 3.67 Å)", "U": "6 S (1 at 2.52, 1 at 2.58 and 4 at 2.59 Å) [US₆ octahedron, angles 87 to 93°]", "S1": "1 U at 2.52 Å and 1 Ba at 3.07 Å", "S2": "1 U at 2.58 Å, 1 Tl at 3.00 Å and 4 Ba at 3.67 Å", "S3": "2 U at 2.59 Å (174° apart), 2 Ba at 3.33 Å and 2 Tl at 3.53 Å"}, "lowest_mixture_of_other_formulas": [{"formula": "BaU2S5", "space_group": "P2_1/c", "share_of_atoms": 0.361, "formation_energy_eV_per_atom": -2.038, "structure_is_from": "the Materials Project"}, {"formula": "Tl4US4", "space_group": "C2/m", "share_of_atoms": 0.271, "formation_energy_eV_per_atom": -0.938, "structure_is_from": "Alexandria"}, {"formula": "TlBa3US6", "space_group": "R-3c", "share_of_atoms": 0.248, "formation_energy_eV_per_atom": -1.988, "structure_is_by_analogy": true}, {"formula": "BaS3", "space_group": "P-42_1m", "share_of_atoms": 0.12, "formation_energy_eV_per_atom": -1.321, "structure_is_from": "the Materials Project"}], "energy_above_that_mixture_meV_per_atom": 59}, "notes_on_the_results": {"notes": ["Through its 5 S, Tl shares a face with 1 Ba, edges with 4 U, and corners with 4 Tl (Tl–S–Tl 94°), 8 Ba and 1 U. Through its 9 S, Ba shares faces with 1 Tl, 4 Ba and 4 U, and corners with 8 Tl, 4 Ba and 1 U. Through its 6 S, U shares faces with 4 Ba, edges with 4 Tl, and corners with 1 Tl, 1 Ba and 4 U (U–S–U 174°).", "The formation energy is relative to hcp Tl, bcc Ba, α-U and orthorhombic S₈."]}, "run_times": {"relaxation_and_ground_state": ["The learned potential PET-OMat, first guess at the structure, which DFT may not use (7 atoms): 9 s on 4 vCPUs (AMD EPYC).", "r²SCAN+rVV10 single point, 5 runs (7 atoms): from 11 s (100 k-points, light settings) to 36 s (256 k-points, spin-polarised) on 4 vCPUs (Intel Xeon), summing to 1.7 min.", "r²SCAN+rVV10 single point, 2 runs (14 atoms, 64 k-points, spin-polarised, light settings): 20 to 25 s each on 16 vCPUs (Intel Xeon).", "r²SCAN+rVV10 relaxation, 4 runs (spin-polarised): from 58 s (7 atoms, 256 k-points, 2 steps) to 3.2 min (14 atoms, 128 k-points, 3 steps) on 16 vCPUs (Intel Xeon), summing to 6.7 min.", "r²SCAN+rVV10 single point (14 atoms, 50 k-points, spin-polarised, light settings): 46 s on 4 vCPUs (Intel Xeon).", "r²SCAN+rVV10 single point with band energies, 4 runs (14 atoms, spin-polarised): from 18 s (3×3×3 k-mesh, bands at 14 k-points) to 2.1 min (128 k-points, bands at 52 k-points) on 16 vCPUs (Intel Xeon), summing to 4.7 min.", "r²SCAN+rVV10+SOC single point with band energies, 2 runs (14 atoms, 3×3×3 k-mesh): 30 s (with a search for the band edges over many further k-points) and 36 s (bands at 14 k-points) on 16 vCPUs (Intel Xeon).", "Together these used 3.7 vCPU-hours."]}}